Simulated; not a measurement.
{"formula": "K3AmF8", "space_group": "I4/mmm", "property": "band gap", "method": {"name": "HSE06, without phonons or spin–orbit coupling", "program": "our DFT code", "known_error": "We have no test on such magnets, and in our tests on four magnetic dioxides of actinides HSE06 missed the measured gap by 0.3 eV on average."}, "notes": ["The least direct gap is taken within one spin.", "With americium this gap may depend on the code: in our one test, of its diiodide, VASP's was 0.4 eV narrower than our DFT code's.", "HSE06's band edges were sought on its k-mesh, at points where the ground state's bands lie at or near their edges, and where its own levels pointed to a narrower gap. So a place that symmetry doesn't fix is usually taken from those bands, and is only rough.", "Spin–orbit coupling, which is left out, splits a partly filled f shell, and may change this gap markedly.", "Coordinates of k are in the reciprocal axes of the conventional cell.", "The remaining notes are on the crystal's structure and ground state.", "Nearly all the compounds of Am from which the hull is built are copies of like elements' compounds, so a missing competing phase is likelier than usual.", "A partly filled 5f shell has several states in r²SCAN, and a calculation can end in one that is up to 0.1 eV per atom above the lowest, with another gap and another ranking of the magnetic orders. In our tests against measurement, r²SCAN bound trivalent americium too weakly, by about 0.8 eV for each Am atom, and tetravalent by 0.4. So it can make americium divalent where it really isn't.", "r²SCAN puts the filled 5f levels of americium too high and the empty ones too low, so the real gap may be much wider than r²SCAN's, as it was by 1.5 to 2 eV in our tests of three dioxides.", "r²SCAN can choose the wrong magnetic order, or give one to a crystal that really has none."], "caution": "The crystal's structure or ground state is in some doubt; see the notes after the results.", "structure": {"cell": {"a": 5.861, "c": 11.793}, "sites": [["K", "2a", 0, 0, 0], ["K", "4d", 0, 0.5, 0.25], ["Am", "2b", 0, 0, 0.5], ["F", "16m", 0.213, 0.213, 0.3912]], "relaxed_in": "r²SCAN", "starting_structure": "a guess, made by putting other elements into another crystal's structure, with its cell estimated from like compounds, by learned potentials and a fit to DFT's volumes"}, "values": {"band_gap_eV": 2.46, "gap_type": "indirect", "valence_top_at": "Γ", "conduction_bottom_at": "zone-boundary point k = (0.5, 0, 0.5)", "least_direct_gap_eV": 2.51, "least_direct_gap_at": "near k = (0.37, 0, 0)", "band_gap_with_spin_orbit_eV": null}, "ground_state": {"method": "r²SCAN", "program": "our DFT code", "energy_above_hull_meV_per_atom": 0, "band_gap_eV": 0.95, "band_gap_with_spin_orbit_eV": 0.91, "magnetic_order": "ferromagnetic", "kind_of_order_is_decided_in_this_method": false}, "notes_on_the_results": {"notes": ["Both edges belong to the majority spin.", "HSE06 with spin–orbit coupling isn't set up here for magnets. The change that the coupling makes in r²SCAN would leave a gap of 2.41 eV, but what it does to this partly filled shell there needn't hold in HSE06.", "The remaining notes are on the crystal's structure and ground state.", "The ground state's moments on americium are the spins alone, without the orbital moments that spin–orbit coupling brings. The real moments on americium, and their order, may be quite different, or they may vanish.", "The magnetic order is undecided, since the lowest states are too close to rank with confidence.", "The gap depends on the order: in r²SCAN and on the same k-points, another state, with opposed spins and no net moment, has a gap that is 0.05 eV wider."]}, "run_times": {"this_property": ["Our DFT code, HSE06 single point with band energies, 2 runs (12 atoms, 32 k-points, bands at 3 k-points, spin-polarised): 64 s to 1.8 min each on 16 vCPUs.", "Our DFT code, PBEsol+U single point, 2 runs (12 atoms, 16 k-points, spin-polarised): 4 to 12 s each on 4 vCPUs.", "Our DFT code, PBEsol+U search for the lowest filling of the orbitals (12 atoms, 16 k-points, spin-polarised, light settings): 4.0 min on 4 vCPUs (Intel Xeon).", "Together these used 63 vCPU-minutes."]}}